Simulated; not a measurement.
{"formula": "MoPd5Ag2", "space_group": "I4/mmm", "property": "magnetic ground state among collinear orders", "method": {"name": "r²SCAN", "program": "dft", "known_error": "On metals with no moment on V to Ni or in an f shell in our tests, it told rightly whether a magnet has a net moment or is an antiferromagnet in 4 of 7, gave moments to 7 of 18 that have no magnetic order, and made weak magnets' moments several times too large. Its competing phases and elements may have used any of our builds. Put on one zero, their energies agreed within 0.13 meV per atom in nine of ten, but about one magnetic run in fifty ended in another state."}, "notes": ["The moments are spins alone, and a site's is that within a sphere whose radius is about 0.4 of its atom's shortest bond.", "r²SCAN can give a metal moments that are too large, or that the real one lacks, and can choose the wrong order."], "caution": "Some of these results are doubtful; see the notes after them.", "values": {"magnetic_order": "antiferromagnetic", "kind_of_order_is_decided_in_this_method": true, "net_moment_μB_per_formula_unit": 0.0, "site_moments_μB": {"Mo": [0.87, -0.87]}, "list_of_orders": [{"order": "the ground state's order (spins opposed in all of the Mo–Mo pairs at 3.97 Å and half at 8.35 Å)", "energy_meV_per_magnetic_atom": -9.6}, {"order": "parallel spins", "energy_meV_per_magnetic_atom": 0}, {"order": "spins opposed in none of the Mo–Mo pairs at 3.97 Å and all at 8.35 Å (0.5 μB on Mo)", "energy_meV_per_magnetic_atom": 19.0}, {"order": "no moments", "energy_meV_per_magnetic_atom": 36}]}, "structure": {"cell": {"a": 3.967, "c": 15.731}, "sites": [["Mo", "2a", 0, 0, 0], ["Pd", "2b", 0, 0, 0.5], ["Pd", "8g", 0, 0.5, 0.118], ["Ag", "4e", 0, 0, 0.2523]], "relaxed_in": "r²SCAN", "starting_structure": "a calculated one from the Alexandria database"}, "ground_state": {"method": "r²SCAN", "program": "dft", "energy_above_hull_meV_per_atom": 31}, "notes_on_the_results": {"notes": ["By their coarse meshes of k-points, the list's energies can be several meV off.", "Spins are opposed in all of the Mo–Mo pairs at 3.97 Å and in none at 5.61 Å. The spins form alternating (110) layers, 2.8 Å apart.", "This is the lowest state found from five collinear starts. The list's distances and energies, per Mo, are from rougher runs with fewer k-points, on the structure relaxed from parallel spins. With the full k-points, and relaxed only where that promised a gain, this state lies 11.2 meV per Mo below parallel spins. Relaxing this order promised next to no gain, so its structure is the one to which the parallel start relaxed."]}}